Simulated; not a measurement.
{"formula": "PdPtZn", "space_group": "Cm", "property": "relaxed structure and formation energy", "method": {"name": "r²SCAN", "program": "our DFT code", "known_error": "On alloys and other crystals with few anions or none in our tests, it missed measured formation enthalpies by 0.05 eV per atom and volumes by 1.5% on average. Its competing phases and elements may have used any of our builds. Put on one zero, their energies agreed within 0.13 meV per atom in nine of ten, but about one magnetic run in fifty ended in another state."}, "notes": ["A learned potential took the relaxation's first steps, and DFT finished it. No distortion of lower symmetry was looked for, except any that an order of spins or orbitals brings, so the crystal may be unstable against one.", "The values with spin–orbit coupling rest on a further run, with no atom moved. All the others leave it out. In our tests on six compounds, our DFT code and VASP differed by 0.01 eV per atom on average in the coupling's effect on the formation energy.", "The hull is built from a list of measured and predicted phases of these elements, in the same method. Most of those were relaxed by a learned potential and then loosely by DFT, which in a few left the potential's cell as it was.", "In our tests the cohesive energies of 22 transition metals missed by 0.4 eV per atom on average, and a compound carries its elements' errors in proportion.", "The states at the Fermi level are averaged over about 0.1 eV.", "A label such as Pd1 counts that element's sites, in the structure's order.", "The formation energy is relative to fcc Pd (ferromagnetic in r²SCAN, unlike the real metal; the moments lower that metal by about 10 meV per Pd atom), fcc Pt and hcp Zn."], "structure": {"cell": {"a": 13.374, "b": 2.812, "c": 4.606, "beta": 90.15}, "sites": [["Pd", "2a", 0, 0, 0], ["Pd", "2a", 0.1765, 0, 0.6631], ["Pt", "2a", 0.3201, 0, 0.1564], ["Pt", "2a", 0.4993, 0, 0.4998], ["Zn", "2a", 0.6581, 0, 0.1571], ["Zn", "2a", 0.8399, 0, 0.654]], "relaxed_in": "r²SCAN", "before_relaxation": {"source": "a calculated one from the Alexandria database", "space_group": "Cm", "cell": {"a": 13.514, "b": 2.83, "c": 4.67, "beta": 90.45}, "sites": [["Pd", "2a", 0, 0, 0], ["Pd", "2a", 0.1762, 0, 0.6663], ["Pt", "2a", 0.3216, 0, 0.1584], ["Pt", "2a", 0.4999, 0, 0.4997], ["Zn", "2a", 0.6589, 0, 0.1606], ["Zn", "2a", 0.84, 0, 0.6557]]}}, "values": {"formation_energy_eV_per_atom": -0.451, "energy_above_hull_meV_per_atom": 16, "cohesive_energy_eV_per_atom": 4.2, "band_gap_eV": 0.0, "states_at_fermi_level_per_eV_per_atom": 0.4, "unenhanced_sommerfeld_coefficient_mJ_per_K2_per_mol_of_atoms": 0.95, "density_g_per_cm3": 14.07, "volume_Å3_per_atom": 14.44, "magnetic_order": "none", "formation_energy_with_spin_orbit_eV_per_atom": -0.434, "band_gap_with_spin_orbit_eV": 0.0, "states_at_fermi_level_with_spin_orbit_per_eV_per_atom": 0.43, "dimensions_of_bonding": 3, "is_polar": true, "nearest_neighbours_Å": {"Pt–Zn": 2.58, "Pd–Zn": 2.6}, "neighbours": {"Pd1": "3 Zn (2 at 2.64 and 1 at 2.67 Å), 6 Pt (4 at 2.70 and 2 at 2.88 Å) and 3 Pd (2 at 2.81 and 1 at 2.83 Å) [anticuboctahedron]", "Pd2": "6 Zn (2 at 2.60, 2 at 2.69 and 2 at 2.73 Å), 3 Pd (2 at 2.81 and 1 at 2.83 Å) and 4 Pt (2 at 2.86, 1 at 2.97 and 1 at 3.03 Å)", "Pt1": "6 Zn (2 at 2.58, 2 at 2.70 and 2 at 2.72 Å), 3 Pt (2 at 2.81 and 1 at 2.87 Å) and 4 Pd (2 at 2.88, 1 at 2.97 and 1 at 3.03 Å)", "Pt2": "3 Zn at 2.65 Å, 6 Pd (4 at 2.70 and 2 at 2.86 Å) and 3 Pt (2 at 2.81 and 1 at 2.87 Å) [anticuboctahedron]", "Zn1": "3 Pt (2 at 2.58 and 1 at 2.65 Å), 6 Pd (2 at 2.64, 2 at 2.69 and 2 at 2.73 Å) and 2 Zn at 2.81 Å", "Zn2": "3 Pd (2 at 2.60 and 1 at 2.67 Å), 6 Pt (2 at 2.65, 2 at 2.70 and 2 at 2.72 Å) and 2 Zn at 2.81 Å"}, "lowest_mixture_of_other_formulas": [{"formula": "Pd2Zn", "space_group": "Pnma", "share_of_atoms": 0.467, "formation_energy_eV_per_atom": -0.48, "structure_is_from": "the Materials Project"}, {"formula": "Pt3Zn", "space_group": "Pm-3m", "share_of_atoms": 0.267, "formation_energy_eV_per_atom": -0.364, "structure_is_from": "the Materials Project"}, {"formula": "PdPt6Zn5", "space_group": "Immm", "share_of_atoms": 0.267, "formation_energy_eV_per_atom": -0.547, "structure_is_from": "Alexandria"}], "energy_above_that_mixture_meV_per_atom": 16}, "notes_on_the_results": {"notes": ["Another structure of this formula, one from OQMD in space group Pm, lies 9 meV per atom below the crystal. That structure has a formation energy of −0.459 eV per atom and 14.4 Å³ per atom, and is listed with 6 atoms in its primitive cell. On its own mesh of k-points, that structure's gap is zero in r²SCAN.", "No lower state came from starting with parallel or opposed spins."]}, "run_times": {"relaxation_and_ground_state": ["The learned potential PET-MAD, first guess at the structure, which DFT may not use (6 atoms): 11 s on 4 vCPUs (Intel Xeon).", "Our DFT code, r²SCAN single point, 8 runs (6 atoms): from 20 s (360 k-points, light settings) to 56 s (972 k-points) on 4 vCPUs (Intel Xeon), summing to 4.2 min.", "Our DFT code, r²SCAN single point, 4 runs (12 atoms, spin-polarised, light settings): from 19 s (180 k-points) to 28 s (200 k-points) on 16 vCPUs (Intel Xeon), summing to 1.7 min.", "Our DFT code, r²SCAN relaxation, 2 runs (6 atoms, 4 steps): 11 s (450 k-points) and 28 s (972 k-points) on 16 vCPUs (Intel Xeon).", "Our DFT code, r²SCAN single point with band energies (6 atoms, 480 k-points, bands at 614 k-points): 16 s on 16 vCPUs (Intel Xeon).", "Our DFT code, r²SCAN single point with density of states (6 atoms, 240 k-points, 1,920-point k-mesh for the density of states): 21 s on 16 vCPUs (Intel Xeon).", "Our DFT code, r²SCAN+SOC single point with density of states (6 atoms, 240 k-points, 1,920-point k-mesh for the density of states): 38 s on 16 vCPUs (Intel Xeon).", "Together these used 75 vCPU-minutes."]}}